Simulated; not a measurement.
{"material": "amorphous Si oxynitride with 69% N", "nominal_atomic_percent": {"N": 41.26, "O": 18.54, "Si": 40.21}, "how_its_cells_were_made": "The learned potential PET-MAD-S 1.6 cooled 6 melts of about 102 atoms (starting temperature 3600 to 4400 K) at 78 to 97 K/ps, with its pressure corrected to DFT's, to 45% of their starting temperature, and then to 300 K in a few ps. VASP, in r²SCAN+rVV10 without spin, then relaxed each glass's atoms and volume at 0 K. Springs kept the hot anions from pairing. So fast a quench leaves more disorder than a real glass has, and the composition may really crystallise or unmix.", "cell": "Number 3 of 6. One cell's values scatter about the glass's.", "atoms_in_the_cell": {"N": 42, "O": 19, "Si": 41}, "structure": {"method": "A learned potential's quench, last relaxed in r²SCAN+rVV10 by our DFT code.", "cubic_cell_side_angstrom": 10.618, "positions_angstrom": {"N": [[10.0, 6.61, 5.55], [3.86, 6.05, 2.39], [5.77, 5.56, 0.39], [6.96, 4.05, 9.18], [7.68, 7.68, 6.09], [8.93, 1.3, 0.31], [5.14, 9.69, 8.27], [10.09, 9.29, 6.38], [2.34, 5.1, 7.48], [5.73, 1.42, 8.6], [8.33, 3.13, 4.39], [5.59, 2.61, 0.49], [8.88, 5.58, 3.71], [0.53, 7.2, 7.99], [10.05, 7.19, 0.04], [2.13, 3.39, 9.79], [3.08, 2.37, 1.66], [6.17, 4.38, 2.91], [10.51, 9.94, 1.55], [9.88, 1.21, 5.52], [4.07, 8.14, 0.73], [1.88, 7.68, 5.9], [4.59, 4.18, 8.87], [3.06, 1.21, 8.08], [8.1, 3.77, 1.48], [7.51, 10.48, 6.72], [0.8, 2.67, 7.49], [2.41, 10.18, 1.81], [0.8, 9.53, 4.08], [6.93, 0.83, 4.09], [8.66, 3.25, 7.15], [3.13, 6.07, 10.21], [3.29, 7.76, 8.31], [8.71, 5.85, 8.38], [3.62, 8.69, 3.77], [1.66, 8.9, 10.25], [5.97, 6.8, 8.27], [5.06, 10.61, 2.09], [2.13, 10.5, 5.87], [1.03, 0.94, 9.94], [3.22, 4.15, 3.78], [3.73, 0.48, 10.47]], "O": [[4.84, 8.26, 6.12], [1.74, 4.7, 1.46], [9.71, 9.65, 9.83], [4.37, 1.83, 3.94], [6.2, 8.74, 3.72], [9.56, 1.02, 8.24], [1.58, 1.45, 3.51], [4.83, 0.73, 6.11], [1.14, 6.09, 3.45], [2.78, 2.65, 5.88], [5.18, 6.32, 4.56], [8.49, 8.23, 8.29], [0.23, 2.84, 1.25], [7.73, 9.94, 1.96], [6.15, 2.88, 5.8], [9.58, 3.62, 9.73], [9.38, 1.06, 2.97], [0.67, 4.28, 5.26], [7.4, 5.22, 5.89]], "Si": [[2.94, 2.45, 3.39], [6.47, 10.19, 2.96], [0.02, 8.73, 0.23], [0.36, 10.47, 5.49], [9.05, 0.19, 1.62], [4.45, 1.4, 1.12], [3.0, 4.71, 9.12], [9.88, 2.05, 7.05], [8.54, 4.17, 8.62], [9.35, 2.95, 0.6], [8.37, 6.39, 5.19], [2.29, 9.01, 4.86], [4.33, 6.42, 0.84], [10.57, 5.53, 4.4], [5.8, 5.36, 9.27], [2.13, 6.85, 7.42], [1.08, 10.54, 2.75], [1.79, 3.22, 0.84], [4.83, 8.09, 7.74], [8.44, 9.14, 6.79], [5.0, 7.96, 4.54], [8.61, 1.46, 4.32], [0.22, 7.77, 6.4], [7.62, 3.61, 5.86], [6.14, 0.21, 7.47], [2.13, 10.48, 0.13], [2.92, 7.79, 10.02], [5.63, 1.62, 4.89], [1.67, 3.79, 6.47], [1.73, 2.04, 8.82], [9.82, 7.01, 9.05], [7.57, 6.93, 7.68], [3.12, 1.12, 6.42], [2.38, 5.3, 2.78], [6.36, 4.05, 1.18], [4.33, 0.44, 8.94], [4.73, 5.11, 3.52], [5.69, 2.91, 9.36], [9.95, 0.6, 9.72], [3.84, 9.32, 2.09], [7.94, 4.25, 3.13]]}}, "density": {"method": "The volume that VASP's r²SCAN+rVV10 gave after the learned potential's quench.", "known_error": "It was 4% from the measured density (root mean square) in 45 oxide glasses and dense films.", "g_per_cm3": 2.83}, "thermal_conductivity": {"method": "Calculated by the harmonic theory of Allen and Feldman, in r²SCAN+rVV10 without spin, by our plane-wave PAW DFT code. That relaxed the cell's atoms again at its volume, to 0.003 eV/Å, and found its force constants by perturbation theory, at 500 eV and Γ. They were interpolated to 4×4×4 wavevectors, with the long-ranged forces of the Born charges. A mode's diffusivity sums its couplings to the others by the heat flux, and we gave that sum's delta function a Gaussian's standard deviation of 1.8 meV, which is four spacings of the lower half of the modes. The modes have Bose–Einstein statistics, and the structure is frozen at every temperature. Anharmonicity, the long free paths of sound waves, any electrons' heat and a film's interfaces are left out.", "known_error": "It usually reads low, and it failed its check on films. For about 55 bulk oxide glasses at room temperature, it gave a median 0.8 of the measured value, and 0.65 to 1.1 for eight in ten. About a quarter of those were measured as diffusivities, which we multiplied by our own heat capacities. For 19 oxide and nitride films the median was 0.8 too, but that range was 0.5 to 1.6, and it predicted the changes between one laboratory's films no better than assuming none. In–Zn and In–Ga–Zn oxides read 0.45 to 0.75, and no oxide of Hf or Zr could be checked. Other temperatures are nearly unchecked, and the cold values can be much lower still, as Si₃N₄'s was at 100 K.", "cautions": ["Some of these results are doubtful; see the notes after them."], "at_300_k_w_per_m_k": 1.24, "along_x_y_and_z_at_300_k_w_per_m_k": [1.25, 1.26, 1.21], "by_temperature_w_per_m_k": {"100 K": 0.455, "150 K": 0.735, "200 K": 0.951, "250 K": 1.12, "300 K": 1.24, "400 K": 1.41, "500 K": 1.51, "600 K": 1.58}, "notes_on_the_results": {"cautions": ["In this cell, halving or doubling the Gaussian changes the value at 100 K by 15%."]}}, "dielectric_response": {"method": "Perturbation theory in r²SCAN+rVV10 by our DFT code, on a shifted 2×2×2 mesh, with the ions' part from the harmonic modes at Γ. One soft mode can dominate that part in a cell.", "known_error": "These weren't themselves checked against measurements. In 356 oxide cells both constants were a median 2% above those of a method in VASP, whose static constant erred by about 25% against measured oxides. That one was 1.6 to 1.8 times too high for five of nine films with much La or Zr, and only 0.4 to 0.6 of the four highest measured constants, those of Nb₂O₅, SrTa₂O₆, LaLuO₃ and a bismuth borate.", "electronic_dielectric_constant": 3.42, "static_dielectric_constant": 6.78, "mean_born_charges_e": {"N": -2.28, "O": -1.94, "Si": 3.24}}, "run_times": ["r²SCAN+rVV10 relaxation, perturbation theory with a field and Allen–Feldman sums in our DFT code (102 atoms): 376 s on 16 vCPUs (AMD EPYC)."]}